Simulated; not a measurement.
{"formula": "DyCu3Mn4O12", "space_group": "Im-3", "property": "magnetic ordering temperature, exchange couplings and magnons", "method": {"name": "r²SCAN linear response, with a classical Monte Carlo", "program": "Our DFT code and UppASD 6.0.2"}, "notes": ["The spins are turned slightly, with all the electrons free to relax, and the energy is mapped on E = −Σ J e·e over pairs of unit vectors, so a positive J favours parallel spins.", "The response leaves out the U with which the crystal was relaxed.", "The Curie–Weiss temperature is much rougher than an ordering temperature, and can have the wrong sign where couplings compete.", "A coupling's neighbours are the number of such pairs that an atom of its first site has, on average.", "The remaining notes are on the crystal's structure and ground state.", "Dy is calculated as trivalent, with its 4f electrons held in the core, so their moment and levels are left out. Its PAW file is pslibrary's, regenerated with an added f projector that was set by agreement with VASP.", "r²SCAN+U can choose the wrong magnetic order, or give one to a crystal that really has none."], "caution": "Some of these results are doubtful; see the notes after them.", "values": {"curie_temperature_without_4f_moments_K": 303, "mean_field_temperature_without_4f_moments_K": 343, "curie_weiss_temperature_without_4f_moments_K": 343, "model_keeps_the_order": true, "magnon_bandwidth_meV": 89, "spin_wave_stiffness_meV_Å2": 338, "exchange_stiffness_pJ_per_m": 7.1, "mean_spins_with_what_they_induce_μB": {"Mn": 2.5}, "chief_couplings": [{"pair": "Mn–Mn", "distance_Å": 3.63, "neighbours": 6, "J_meV": 3.17}, {"pair": "Mn–Mn", "distance_Å": 5.13, "neighbours": 12, "J_meV": 4.16}, {"pair": "Mn–Mn", "distance_Å": 6.28, "neighbours": 6, "J_meV": 1.55}, {"pair": "Mn–Mn", "distance_Å": 6.28, "neighbours": 2, "J_meV": -0.13}, {"pair": "Mn–Mn", "distance_Å": 7.26, "neighbours": 6, "J_meV": 2.82}, {"pair": "Mn–Mn", "distance_Å": 8.11, "neighbours": 12, "J_meV": -0.45}, {"pair": "Mn–Mn", "distance_Å": 8.11, "neighbours": 12, "J_meV": -0.19}]}, "structure": {"cell": {"a": 7.256}, "sites": [["Dy", "2a", 0, 0, 0], ["Cu", "6b", 0, 0.5, 0.5], ["Mn", "8c", 0.25, 0.25, 0.25], ["O", "24g", 0, 0.178, 0.297]], "relaxed_in": "r²SCAN+U (U = 3 eV on Cu and 1.7 eV on Mn)", "starting_structure": "a calculated one from the Materials Project"}, "ground_state": {"method": "r²SCAN+U", "program": "our DFT code", "energy_above_hull_meV_per_atom": 4, "magnetic_order_without_4f_moments": "ferrimagnetic"}, "notes_on_the_results": {"notes": ["An oxide or a halide without a gap is often a false metal, whose couplings can be far from the real crystal's.", "In this calculation it is a metal. The moment on Cu (0.58 μB) counts as induced, and not as a spin. Induced moments are by Hirshfeld's partitioning. The 4f spins of Dy are left out, since those electrons are held in the core. So these results are for the other spins alone. In the real crystal the 4f spins couple to those, which can change the order, its temperature and its magnons, most where the other spins' own couplings are weak.", "All of one atom's couplings add up to: Mn +88.8 meV. The model fades them out between 12 and 24 Å, and each sum is of the faded ones, though the chief couplings are given whole.", "In the model this order is stable against every small turn, so no spiral, canting or other order lies lower.", "The magnons are from linear spin-wave theory without anisotropy. The higher magnons would be broadened by the electrons' spin flips.", "The response is on a k-mesh of 512 points, with a smearing of 0.1 eV.", "A metal's distant couplings converge slowly. In our test on 142 metals of up to 16 atoms, by the force theorem, a k-mesh 1.5 times as fine, with the couplings faded out by 36 Å, changed the mean-field temperature by a median 1%. It changed those stiffnesses and magnon speeds that we would give as values by a median 3%, and one in ten by over 14%, and it reversed the order's stability against small turns in 9 of the metals.", "The remaining notes are on the crystal's structure and ground state.", "The ground state's Fermi level lies about 0.6 eV above a gap of about 0.4 eV, with 1 electron between them for every 20 atoms.", "The crystal comes out as a metal with its U, which suits insulators: a U favours moments, and an order of charges or orbitals that would open a gap can be missed."]}, "run_times": {"this_property": ["Our DFT code, r²SCAN single point (20 atoms, 5×5×5 k-mesh, spin-polarised, light settings): 23 s on 4 vCPUs (AMD EPYC).", "Our DFT code, r²SCAN single point with exchange couplings (20 atoms, 8×8×8 k-mesh, spin-polarised): 26 min on 8 vCPUs (Intel Xeon).", "UppASD, classical Heisenberg Monte Carlo temperature scan with the model's ground state and spin waves (4 spins and 2,424 couplings per cell, supercells of some thousands of spins): 5.5 min on 2 vCPUs (AMD EPYC).", "Together these used 3.6 vCPU-hours."]}}